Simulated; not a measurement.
{"series": "Loss of CO from M(CO)6 as a neutral molecule, in the gas", "what_changes": "the central atom, M", "about": "These values are gathered from the members' own records, and the series may have further members that aren't given here. A pair of members is compared in the methods that have both. The methods disagree on it if two put it in opposite orders, each by more than any stated margin, and it's otherwise too close to tell if one is within that margin. Signs are counted likewise. A percentage is null where the mean size is within the margin. Agreement between methods doesn't show that they're right.", "quantities": [{"quantity": "the reaction's enthalpy at 298 K, in kJ/mol", "methods_and_checks": ["Single points, in Gaussian bases, on PBE0-D3(BJ) structures, with shared vibrational and spin–orbit terms. CCSD(T) is in a triple-zeta basis, with MP2's correction to quadruple zeta. A member may never have been made. The check that follows covers only the members that are marked as within it. On 25 measured binding enthalpies of neutral ligands (mostly CO on transition metals, and amines and ethers on group 13), ωB97M-V is off by a mean of 13 kJ/mol (12%), and misses the marks that were set beforehand."], "members": [{"member": "Cr(CO)6", "note": "It's within the check.", "ωB97M-V": 162.0, "PBE0-D3(BJ)": 184.5, "r²SCAN-D4": 187.8, "ωB97M(2)": 188.8, "CCSD(T)": 177.6}, {"member": "Mo(CO)6", "note": "It's within the check.", "ωB97M-V": 154.9, "PBE0-D3(BJ)": 170.3, "r²SCAN-D4": 170.4, "ωB97M(2)": 167.1, "CCSD(T)": 159.4}], "agreement": {"margin": 4.0, "all methods": {"on_each_member's_sign": {"agree": 2, "disagree": 0}, "on_each_pair's_order": {"agree": 1, "disagree": 0}}, "PBE0-D3(BJ) against ωB97M-V": {"on_each_member's_sign": {"agree": 2, "disagree": 0}, "on_each_pair's_order": {"agree": 1, "disagree": 0}, "mean_difference": 19.0, "mean_absolute_difference_as_percent_of_the_mean_size": 12.0, "mean_absolute_difference_in_changes_between_members_as_percent_of_their_mean_size": 100.0}, "r²SCAN-D4 against ωB97M-V": {"on_each_member's_sign": {"agree": 2, "disagree": 0}, "on_each_pair's_order": {"agree": 1, "disagree": 0}, "mean_difference": 20.7, "mean_absolute_difference_as_percent_of_the_mean_size": 13.0, "mean_absolute_difference_in_changes_between_members_as_percent_of_their_mean_size": 145.1}, "ωB97M(2) against ωB97M-V": {"on_each_member's_sign": {"agree": 2, "disagree": 0}, "on_each_pair's_order": {"agree": 1, "disagree": 0}, "mean_difference": 19.5, "mean_absolute_difference_as_percent_of_the_mean_size": 12.3, "mean_absolute_difference_in_changes_between_members_as_percent_of_their_mean_size": 205.6}, "CCSD(T) against ωB97M-V": {"on_each_member's_sign": {"agree": 2, "disagree": 0}, "on_each_pair's_order": {"agree": 1, "disagree": 0}, "mean_difference": 10.0, "mean_absolute_difference_as_percent_of_the_mean_size": 6.3, "mean_absolute_difference_in_changes_between_members_as_percent_of_their_mean_size": 156.3}}}, {"quantity": "the length of the bond that breaks, in Å", "methods_and_checks": ["Relaxed in PBE0-D3(BJ), in the DFT code. On 33 measured gas-phase bond lengths, PBE0-D3(BJ) is off by a mean of 0.009 Å (0.5%), and passes the marks that were set beforehand."], "members": [{"member": "Cr(CO)6", "PBE0-D3(BJ)": 1.891}, {"member": "Mo(CO)6", "PBE0-D3(BJ)": 2.051}]}]}